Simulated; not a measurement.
{"formula": "DyMn12", "space_group": "I-4m2", "property": "magnetic ground state among collinear orders", "method": {"name": "r²SCAN", "program": "our DFT code", "known_error": "On metals of V to Ni other than oxides and halides in our tests, it told rightly whether a magnet has a net moment or is an antiferromagnet in 82 of 96, made strong magnets' net moments 14% too large on average, and gave moments to 13 of 22 that have no magnetic order. Its competing phases and elements may have used any of our builds. Put on one zero, their energies agreed within 0.13 meV per atom in nine of ten, but about one magnetic run in fifty ended in another state."}, "notes": ["The moments are spins alone, and a site's is that within a sphere whose radius is about 0.4 of its atom's shortest bond.", "A label such as Mn1 counts that element's sites, in the structure's order.", "Dy is calculated as trivalent, with its 4f electrons held in the core, so their moment and levels are left out. Its PAW file is pslibrary's, regenerated with an added f projector that was set by agreement with VASP.", "r²SCAN can give a metal moments that are too large, or that the real one lacks, and can choose the wrong order.", "r²SCAN's large moments on Mn made several metals' volumes over 5% too large in our tests."], "caution": "Some of these results are doubtful; see the notes after them.", "structure": {"cell": {"a": 9.056, "c": 5.036}, "sites": [["Dy", "2a", 0, 0, 0], ["Mn", "8h", 0.2462, 0.7462, 0.25], ["Mn", "8i", 0.2243, 0, 0.5276], ["Mn", "8i", 0.3518, 0, 0.0363]], "relaxed_in": "r²SCAN", "starting_structure": "a measured one from the Crystallography Open Database"}, "values": {"magnetic_order_without_4f_moments": "antiferromagnetic", "kind_of_order_is_decided_in_this_method": false, "net_moment_without_4f_moments_μB_per_formula_unit": 0.0, "site_moments_without_4f_moments_μB": {"Mn1": [3.43, -3.43], "Mn3": [3.78, -3.78], "Mn2": [3.67, -3.67]}, "list_of_orders": [{"order": "spins opposed in none of the Mn1–Mn1 pairs at 2.55 Å, all of the Mn1–Mn2 pairs at 2.58 Å, all of the Mn3–Mn3 pairs at 2.60 Å, none of the Mn2–Mn2 pairs at 2.77 Å, half of the Mn2–Mn3 pairs at 2.81 Å and none of the Mn1–Mn1 pairs at 4.45 Å", "energy_meV_per_magnetic_atom": -30}, {"order": "the ground state's order (spins opposed in all of the Mn1–Mn1 pairs at 2.55 Å, half of the Mn1–Mn2 pairs at 2.58 Å, none of the Mn3–Mn3 pairs at 2.60 Å, all of the Mn2–Mn2 pairs at 2.77 Å, all of the Mn2–Mn3 pairs at 2.81 Å and none of the Mn1–Mn1 pairs at 4.45 Å)", "energy_meV_per_magnetic_atom": -13.5}, {"order": "spins opposed in all of the Mn1–Mn1 pairs at 2.55 Å, half of the Mn1–Mn2 pairs at 2.58 Å, all of the Mn3–Mn3 pairs at 2.60 Å, half of the Mn2–Mn2 pairs at 2.77 Å, 3/4 of the Mn2–Mn3 pairs at 2.81 Å and half of the Mn1–Mn1 pairs at 4.45 Å", "energy_meV_per_magnetic_atom": -10.1}, {"order": "spins opposed in none of the Mn1–Mn1 pairs at 2.55 Å, all of the Mn1–Mn2 pairs at 2.58 Å, none of the Mn3–Mn3 pairs at 2.60 Å, none of the Mn2–Mn2 pairs at 2.77 Å, none of the Mn2–Mn3 pairs at 2.81 Å and none of the Mn1–Mn1 pairs at 4.45 Å", "energy_meV_per_magnetic_atom": 0}]}, "ground_state": {"method": "r²SCAN", "program": "our DFT code", "energy_above_hull_meV_per_atom": 12}, "notes_on_the_results": {"notes": ["By their coarse meshes of k-points, the list's energies can be several meV off.", "Its volume ends 18% larger than in the measured structure from which it began, which is beyond the usual error.", "The crystal's relaxation began in space group I4/mmm with 13 atoms in the primitive cell, and didn't keep that symmetry.", "The magnetic order is undecided, since the runs disagree on how the lowest states rank. One of them has a net moment of 2.2 μB per formula unit, and the values are for another. Spins are opposed in all of the Mn1–Mn2 pairs at 2.51 Å and in all of the Mn1–Mn1 pairs at 2.52 Å.", "This is the lowest state found from 50 collinear starts. The list's distances and energies, per Mn, are from rougher runs with fewer k-points, on the structure relaxed from parallel spins. With the two compared states relaxed and with the full k-points, this state lies 72 meV per Mn below the state that parallel spins led to. The order that is lowest in the list was relaxed too, and ended clearly higher. Some spins of a parallel start turned over by themselves, so there is no relaxed parallel state to compare with. The list leaves out further states, from −4.5 up.", "This order ends lower than in the list, after a relaxation that strains the crystal by up to 1.8% and shifts atoms by up to 0.19 Å."]}}